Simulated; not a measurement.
{"formula": "Pb2O(CO3)", "space_group": "P2_12_12_1", "property": "effective masses", "method": {"name": "r²SCAN without spin–orbit coupling or phonons, as the bare bands' conductivity masses, averaged over each edge's carriers at 300 K", "program": "The DFT code and BoltzTraP2 26.3.1"}, "notes": ["A carrier's mass is the harmonic mean over directions.", "The distance to the next band is the least at one k-point, among the states within 0.1 eV of the edge.", "Spin–orbit coupling on its heavy atoms can change the masses markedly.", "Coordinates of k are in the reciprocal axes of the conventional cell.", "The remaining notes are on the crystal's structure and ground state.", "The gap in r²SCAN is typically 20 to 30% too narrow, by our tests.", "With spin–orbit coupling a gap in r²SCAN is usually too narrow, so it needn't be nearer the real one than the gap without."], "caution": "Some of these results are doubtful; see the notes after them.", "structure": {"cell": {"a": 5.154, "b": 9.412, "c": 9.29}, "sites": [["Pb", "4a", 0.0116, 0.0479, 0.0745], ["Pb", "4a", 0.0454, 0.2393, 0.6536], ["C", "4a", 0.0093, 0.5037, 0.1069], ["O", "4a", 0.0159, 0.4933, 0.9676], ["O", "4a", 0.0429, 0.8172, 0.0683], ["O", "4a", 0.2072, 0.9997, 0.3264], ["O", "4a", 0.2237, 0.517, 0.1768]], "relaxed_in": "r²SCAN", "starting_structure": "a measured one from the Crystallography Open Database"}, "values": {"electron_mass_mₑ": 1.0, "electron_masses_by_direction_mₑ": {"along c": 0.75, "along a": 1.0, "along b": 1.6}, "electron_density_of_states_mass_mₑ": 4.0, "effective_density_of_conduction_states_at_300_K_per_cm3": 2e+20, "conduction_bottom_at": "near k = (0, 0.37, 0)", "distance_to_the_next_conduction_band_eV": 0.0, "hole_mass_mₑ": 3.9, "hole_masses_by_direction_mₑ": {"along c": 3.5, "along a": 3.8, "along b": 4.4}, "hole_density_of_states_mass_mₑ": 3.6, "effective_density_of_valence_states_at_300_K_per_cm3": 1.7e+20, "valence_top_at": "Γ", "distance_to_the_next_valence_band_eV": 0.0}, "ground_state": {"method": "r²SCAN", "program": "dft", "energy_above_hull_meV_per_atom": 0, "magnetic_order": "none"}, "notes_on_the_results": {"on_the_method": {"known_error": "We have no test on bands as narrow as its holes', whose masses depend strongly on the functional, and whose real carriers often hop as small polarons."}}, "run_times": {"this_property": ["r²SCAN single point with band energies, 6 runs (28 atoms, 24 k-points): from 21 s (bands at 35 k-points) to 87 s (bands at 320 k-points) on 16 vCPUs (AMD EPYC), summing to 6.2 min.", "r²SCAN single point with band energies (28 atoms, 24 k-points, bands at 1 k-point): 26 s on 4 vCPUs (AMD EPYC).", "BoltzTraP2, band interpolation and Boltzmann transport (28 atoms, 8 bands, 688 irreducible k-points): 14 s on 4 vCPUs (Intel Xeon).", "Together these used 1.7 vCPU-hours."]}}